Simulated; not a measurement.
{"case": "Co in place of Ni at the interface of NiSi(101) on Si(111)", "method": "The results below are calculated by density functional theory, and not measured. Each follows the name of its functional. The learned potential PET-MAD relaxed 201 starting structures. From its lowest, r²SCAN in our DFT code (PAW, 500 eV, Gaussian smearing of 0.1 eV) relaxed 20 to 0.02 eV/Å on a shifted 3×3 k-mesh, and gave the listed sites' values on 6×6. The slab has a dipole correction. Its two ends are held, at the distance that PET-MAD's relaxation or else the clean cell gave, unless r²SCAN's stress across it was over 0.3 GPa and so reset that. HSE06, also in our DFT code, ran on the whole cell at r²SCAN's structures. Its value is its difference from r²SCAN on 4×4, added to r²SCAN's. Taking that on 3×3 instead moves the energies and shifts that are given by up to 0.03 eV. For 3 of HSE06's sites our DFT code warned that a state with a gap or unpaired electrons might lie lower, which wasn't pursued. Band edges are the bulk crystal's in the same functional, placed in the cell by the potential at its atoms. For the lower density, only each region's lowest site, and any undistorted rival of a distorted one, were relaxed again by r²SCAN in a wider cell, with spin where they had it and values on 3×3. The meshes leave a change of under about 0.03 eV between the densities unresolved. A site has spin only where a moment is given. Nothing has spin–orbit coupling.", "check_against_measurements": "This method failed its check against measurements: r²SCAN missed 14 segregation and partition energies at silicides and germanides by 0.46 eV (root mean square), against 0.28 eV for guessing zero, though nearly all of those rest on one study each and about half weren't at equilibrium. Its shifts at the lowest site missed 22 measured changes in the effective barrier, mostly at unknown densities of dopant, by 0.26 eV, against 0.29 eV for guessing no change, and had the right sign for only 11 of the 15 that were 0.1 eV or more. No measurement tested the segregation energy from the semiconductor's interior, which site is lowest, the barriers themselves, or any value in HSE06 or at the lower density.", "numerical_checks": "In 24 cases at contacts, r²SCAN single points in VASP came within 0.08 eV of our DFT code's for one segregation energy each and any shift, and a finer k-mesh moved those by up to 0.04 eV. A longer search found no lower site for that energy but for a form of Se in Si that only a dense sheet can take. A slab thinner by a fifth moved four dopants' energies at one contact by up to 0.07 eV from the semiconductor's interior and 0.13 eV from the metal's.", "limits": "This is one ordered interface at 0 K, with one dopant atom in each cell. It has no steps, dislocations, vacancies, clusters or second phases, which can dominate a real sample, and nothing tests whether so much of the dopant would dissolve.", "interface": "Calculated figures here are r²SCAN's, unless another method is named. NiSi (MnP type, space group Pnma, with a = 5.11, b = 3.35 and c = 5.57 Å before straining) is laid with its (101) face on Si(111), and its [1 0 −1] direction along the semiconductor's [1 0 −1]. The semiconductor has r²SCAN's own lattice, and the contact is strained to fit it, by +1.9% along that direction and −0.4% across it. That leaves it under a mean tension of 2.4 GPa, which a relaxed film lacks. That stress lowers a dopant's energy inside the contact by about 0.08 eV for each 5 Å³ that it adds, and does the opposite for one that shrinks the crystal. This orientation was picked because it fits a small cell, and needn't be the one in which a real film grows. The Si ends in a plane of 4 Si. The next plane has 4 Si, and the one over it 4 Ni and 2 Si. At the interface, 3 Si lie off the contact's own sites, and are counted with it. The bonds from the semiconductor to the contact, up to 1.2 times the sum of the covalent radii, are 4 Si–Si of 2.31 to 2.40 Å. The slab has 29 Å of the semiconductor under 15 Å of the contact. The contact's far face is held on the strained crystal's sites, and is bare. Hydrogen closes every bond of the semiconductor's far face. The learned potential PET-MAD searched over where each crystal ends and how the two lie, with single atoms of Ni and Si added or removed, and r²SCAN relaxed 10 of its lowest structures. The lowest of those was taken. Short anneals with that potential then found no lower arrangement of the same atoms. The search may have missed a lower structure, and kept only abrupt ones, so any mixing or further reaction of the two crystals is left out. The structure wasn't compared with a measured one.", "definitions": "The segregation energy is that of the cell with Co on the lowest site found at the interface, less that with it on the lowest found in one side's interior, both in place of Ni. It is negative where the dopant prefers the interface, which reaches from about 3.1 Å under the boundary to 3.5 Å over it. The boundary is the height at which Si, below, meets NiSi. The energies in sites count from that lowest site at the interface. Every cell is neutral and has one dopant, so in an interior too the dopants form a sheet. Its carriers can pass to the other side, 1 to 2 nm away, so that reference isn't a bulk crystal's at a set Fermi level. The shift is the doped cell's barrier for electrons less the clean cell's, from the electrostatic potential at the deep atoms of each side, so that it includes any band bending in the first 1 to 2 nm. The barrier for holes changes by as much the other way. A barrier lies between the Fermi level and a band edge of bulk Si, and is negative where the Fermi level is in that band. Co was also tried in place of Si or as an interstitial, with DFT only where the potential put that near the lowest. Sites that replace different atoms are compared at the chemical potentials that the crystals Si and NiSi set.", "dopant_density_in_1e14_per_cm2": 1.95, "segregation_energy_eV": {"from the interior of NiSi": {"r2SCAN": -0.15, "HSE06": -0.17}}, "electron_barrier_shift_eV": {"r2SCAN": 0.03, "HSE06": 0.05}, "lowest_site_at_the_interface": {"relaxed_in": "r2SCAN", "place": "the second atomic layer of NiSi", "sort": "in place of Ni", "height_over_the_boundary_A": 2.4, "neighbours": "7 Si at 2.24 to 2.43 Å and 1 Ni at 2.66 Å", "replaces_atom": 88}, "barriers_eV": {"r2SCAN": {"clean": {"for electrons": 0.39, "for holes": 0.39}, "doped": {"for electrons": 0.42, "for holes": 0.36}}, "HSE06": {"clean": {"for electrons": 0.52, "for holes": 0.64}, "doped": {"for electrons": 0.57, "for holes": 0.59}}}, "at_a_lower_density_in_r2SCAN": {"dopant_density_in_1e14_per_cm2": 0.97, "segregation_energy_eV": {"from the interior of NiSi": -0.18}, "electron_barrier_shift_eV": 0.02, "neighbours_at_the_interface": "7 Si at 2.23 to 2.41 Å and 2 Ni at 2.66 to 2.82 Å"}, "over_all_sorts_of_site_in_r2SCAN": {"lowest_sort": {"at the interface": "in place of Ni", "inside Si": "as an interstitial", "inside NiSi": "in place of Ni"}, "segregation_energy_eV": {"from the interior of Si": -2.68, "from the interior of NiSi": -0.15}, "electron_barrier_shift_eV": 0.03}, "sites": [{"relaxed_in": "r2SCAN", "place": "the interior of Si", "sort": "as an interstitial", "height_over_the_boundary_A": -12.5, "neighbours": "6 Si at 2.32 to 2.33 Å", "moment_muB": {"r2SCAN": 1.0}, "counts_as_the_interface": false, "energy_eV": {"r2SCAN": 2.68}, "raises_the_upper_ends_levels_against_the_lowers_by_eV": {"r2SCAN": 0.14}}, {"relaxed_in": "r2SCAN", "place": "the second atomic layer of NiSi", "sort": "in place of Ni", "height_over_the_boundary_A": 2.4, "neighbours": "7 Si at 2.24 to 2.43 Å and 1 Ni at 2.67 Å", "replaces_atom": 101, "counts_as_the_interface": true, "energy_eV": {"r2SCAN": 0.01, "HSE06": 0.02}, "electron_barrier_shift_eV": {"r2SCAN": 0.03, "HSE06": 0.05}}, {"relaxed_in": "r2SCAN", "place": "the second atomic layer of NiSi", "sort": "in place of Ni", "height_over_the_boundary_A": 2.4, "neighbours": "7 Si at 2.24 to 2.43 Å and 1 Ni at 2.66 Å", "replaces_atom": 88, "counts_as_the_interface": true, "energy_eV": {"r2SCAN": 0.0, "HSE06": 0.0}, "electron_barrier_shift_eV": {"r2SCAN": 0.03, "HSE06": 0.05}}, {"relaxed_in": "r2SCAN", "place": "the second atomic layer of NiSi", "sort": "in place of Ni", "height_over_the_boundary_A": 2.5, "neighbours": "7 Si at 2.30 to 2.50 Å and 1 Ni at 2.66 Å", "replaces_atom": 100, "counts_as_the_interface": true, "energy_eV": {"r2SCAN": 0.33}, "electron_barrier_shift_eV": {"r2SCAN": 0.03}}, {"relaxed_in": "r2SCAN", "place": "the second atomic layer of NiSi", "sort": "in place of Ni", "height_over_the_boundary_A": 2.7, "neighbours": "6 Si at 2.11 to 2.30 Å and 1 Ni at 2.48 Å", "replaces_atom": 87, "counts_as_the_interface": true, "energy_eV": {"r2SCAN": 0.14}, "electron_barrier_shift_eV": {"r2SCAN": 0.05}}, {"relaxed_in": "r2SCAN", "place": "the interior of NiSi", "sort": "in place of Ni", "height_over_the_boundary_A": 8.6, "neighbours": "6 Si at 2.26 to 2.36 Å and 4 Ni at 2.62 to 2.73 Å", "replaces_atom": 135, "counts_as_the_interface": false, "energy_eV": {"r2SCAN": 0.17}}, {"relaxed_in": "r2SCAN", "place": "the interior of NiSi", "sort": "in place of Ni", "height_over_the_boundary_A": 10.0, "neighbours": "6 Si at 2.26 to 2.36 Å and 4 Ni at 2.64 to 2.73 Å", "replaces_atom": 119, "counts_as_the_interface": false, "energy_eV": {"r2SCAN": 0.15, "HSE06": 0.17}}], "change_in_an_electrons_potential_energy": {"about": "In r²SCAN, with the dopant on that lowest site: the median over the other atoms in slices of 4 Å, against the deep atoms of Si.", "height_over_the_boundary_A": [-30, -27, -23, -18, -14, -10, -6, -2, 2, 6, 10, 14, 16], "eV": [0.0, 0.0, 0.0, 0.0, 0.0, 0.0, 0.0, 0.01, 0.01, -0.02, -0.03, -0.04, -0.03]}, "structures": {"about": "Cartesian positions in Å, both relaxed in r²SCAN. The doped one has the lowest site at the interface, and began from PET-MAD's relaxed structure. Atoms count from 1.", "cell": [[0.0, 6.6678, 0.0], [-7.6993, 0.0, 0.0], [0.0, 0.0, 60.8106]], "boundary_z": 38.18, "held_atoms": [1, 2, 8, 9, 15, 16, 22, 23, 29, 30, 31, 32, 126, 127, 128, 129, 130, 131, 132, 133, 145, 146, 147, 148, 149, 150, 151, 152], "clean": ["Si -5.764 3.333 7.995", "Si -3.839 4.444 8.755", "Si -3.841 4.445 11.110", "Si -1.916 5.556 11.897", "Si -1.918 5.556 14.254", "Si -7.692 6.667 15.041", "Si -7.694 6.668 17.399", "Si -7.689 6.666 7.995", "Si -5.764 1.110 8.755", "Si -5.766 1.111 11.110", "Si -3.841 2.222 11.897", "Si -3.843 2.222 14.254", "Si -1.918 3.333 15.040", "Si -1.919 3.334 17.398", "Si -1.914 3.333 7.995", "Si -7.689 4.444 8.755", "Si -7.691 4.445 11.110", "Si -5.766 5.556 11.897", "Si -5.767 5.556 14.254", "Si -3.843 6.667 15.041", "Si -3.844 6.668 17.399", "Si -3.839 6.666 7.995", "Si -1.914 1.110 8.755", "Si -1.916 1.111 11.110", "Si -7.691 2.222 11.897", "Si -7.692 2.222 14.254", "Si -5.768 3.333 15.040", "Si -5.769 3.334 17.398", "H -5.764 3.333 6.500", "H -7.689 6.666 6.500", "H -1.914 3.333 6.500", "H -3.839 6.666 6.500", "Si -5.769 1.111 18.185", "Si -5.771 1.112 20.543", "Si -3.846 2.223 21.330", "Si -3.848 2.224 23.688", "Si -1.924 3.335 24.477", "Si -1.927 3.335 26.836", "Si -7.701 4.447 27.620", "Si -7.705 4.447 29.979", "Si -5.787 5.563 30.772", "Si -7.694 4.445 18.184", "Si -7.695 4.445 20.542", "Si -5.770 5.556 21.327", "Si -5.771 5.556 23.684", "Si -3.848 6.668 24.470", "Si -3.850 6.668 26.827", "Si -1.921 1.106 27.607", "Si -1.919 1.102 29.961", "Si -7.706 2.220 30.753", "Si -1.919 1.111 18.186", "Si -1.921 1.112 20.544", "Si -7.696 2.223 21.331", "Si -7.697 2.224 23.690", "Si -5.772 3.335 24.477", "Si -5.774 3.337 26.837", "Si -3.850 4.451 27.625", "Si -3.853 4.455 29.987", "Si -1.925 5.557 30.784", "Si -3.844 4.445 18.184", "Si -3.845 4.445 20.541", "Si -1.921 5.556 21.329", "Si -1.922 5.557 23.686", "Si -7.695 6.667 24.469", "Si -7.695 6.666 26.825", "Si -5.773 1.112 27.617", "Si -5.773 1.114 29.975", "Si -3.835 2.222 30.738", "Si -5.798 5.563 33.134", "Si -3.870 0.010 33.894", "Si -3.900 0.019 36.244", "Si -2.466 1.166 39.442", "Si -7.708 2.221 33.108", "Si -5.756 3.308 33.832", "Si -5.720 3.309 36.163", "Si -3.847 4.466 37.010", "Si -4.459 4.518 39.267", "Si -1.931 5.559 33.153", "Si -0.018 0.022 33.955", "Si -0.022 0.046 36.338", "Si -5.736 1.171 39.537", "Si -3.822 2.220 33.085", "Si -1.918 3.331 33.937", "Si -1.917 3.329 36.315", "Si -7.625 4.435 36.931", "Si -6.796 4.504 39.088", "Ni -0.251 4.511 40.892", "Ni -4.119 6.390 40.586", "Ni -2.935 6.154 42.953", "Ni -6.649 4.504 42.990", "Si -1.287 4.507 42.937", "Si -6.411 6.209 41.332", "Si -1.841 6.068 40.905", "Si -4.433 4.504 42.044", "Ni -4.482 4.506 44.382", "Ni -0.663 6.203 44.421", "Si -2.921 6.168 45.222", "Si -6.087 6.167 44.586", "Si -0.969 4.506 45.960", "Ni -0.275 1.161 40.704", "Ni -4.120 2.625 40.572", "Ni -2.932 2.857 42.950", "Ni -6.735 1.175 43.041", "Si -1.319 1.171 42.796", "Si -6.422 2.802 41.316", "Si -1.830 2.938 40.898", "Si -4.513 1.179 42.290", "Ni -4.459 1.173 44.488", "Ni -0.663 2.810 44.419", "Si -2.919 2.846 45.221", "Si -6.087 2.845 44.589", "Si -0.984 1.173 45.986", "Si -5.783 1.142 37.133", "Si -2.011 1.109 37.122", "Ni -7.106 6.168 46.731", "Ni -3.223 4.506 46.779", "Si -5.490 4.506 46.557", "Ni -0.964 4.506 48.223", "Ni -4.854 6.166 48.154", "Ni -3.620 6.172 50.486", "Ni -7.413 4.506 50.539", "Si -1.994 4.506 50.356", "Si -7.100 6.171 48.990", "Si -2.577 6.169 48.375", "Si -5.177 4.506 49.728", "Ni -5.131 4.506 51.980", "Ni -1.325 6.173 51.924", "Ni -0.077 6.173 54.255", "Ni -3.883 4.506 54.311", "Si -6.162 4.506 54.104", "Si -3.571 6.173 52.748", "Si -6.744 6.173 52.130", "Si -1.636 4.506 53.486", "Ni -7.107 2.845 46.732", "Ni -3.230 1.173 46.799", "Si -5.508 1.172 46.588", "Ni -0.968 1.173 48.227", "Ni -4.854 2.846 48.154", "Ni -3.620 2.840 50.486", "Ni -7.413 1.172 50.532", "Si -1.996 1.172 50.365", "Si -7.100 2.842 48.990", "Si -2.577 2.843 48.376", "Si -5.171 1.172 49.724", "Ni -5.131 1.172 51.980", "Ni -1.325 2.839 51.924", "Ni -0.077 2.839 54.255", "Ni -3.883 1.172 54.311", "Si -6.162 1.172 54.104", "Si -3.571 2.839 52.748", "Si -6.744 2.839 52.130", "Si -1.636 1.172 53.486"], "doped": ["Si -5.764 3.333 8.007", "Si -3.839 4.444 8.767", "Si -3.842 4.443 11.121", "Si -1.918 5.554 11.908", "Si -1.920 5.553 14.264", "Si -7.695 6.664 15.050", "Si -7.698 6.663 17.408", "Si -7.689 6.666 8.007", "Si -5.764 1.110 8.766", "Si -5.767 1.109 11.121", "Si -3.843 2.220 11.907", "Si -3.845 2.219 14.264", "Si -1.921 3.329 15.049", "Si -1.923 3.328 17.406", "Si -1.914 3.333 8.007", "Si -7.689 4.444 8.767", "Si -7.692 4.443 11.121", "Si -5.767 5.554 11.908", "Si -5.770 5.553 14.264", "Si -3.845 6.664 15.050", "Si -3.848 6.663 17.408", "Si -3.839 6.666 8.007", "Si -1.914 1.110 8.766", "Si -1.917 1.109 11.121", "Si -7.692 2.220 11.907", "Si -7.695 2.219 14.264", "Si -5.770 3.329 15.050", "Si -5.773 3.329 17.407", "H -5.764 3.333 6.512", "H -7.689 6.666 6.512", "H -1.914 3.333 6.512", "H -3.839 6.666 6.512", "Si -5.773 1.106 18.194", "Si -5.776 1.105 20.551", "Si -3.852 2.216 21.337", "Si -3.855 2.215 23.694", "Si -1.931 3.326 24.482", "Si -1.935 3.325 26.841", "Si -7.709 4.436 27.625", "Si -7.715 4.435 29.983", "Si -5.798 5.552 30.775", "Si -7.698 4.439 18.192", "Si -7.701 4.438 20.549", "Si -5.776 5.549 21.334", "Si -5.778 5.547 23.690", "Si -3.855 6.659 24.476", "Si -3.858 6.659 26.833", "Si -1.930 1.096 27.612", "Si -1.929 1.091 29.965", "Si -7.716 2.208 30.758", "Si -1.923 1.106 18.194", "Si -1.926 1.105 20.551", "Si -7.701 2.216 21.338", "Si -7.704 2.216 23.696", "Si -5.779 3.326 24.482", "Si -5.782 3.327 26.841", "Si -3.859 4.441 27.630", "Si -3.863 4.443 29.990", "Si -1.934 5.545 30.785", "Si -3.848 4.439 18.192", "Si -3.850 4.438 20.549", "Si -1.926 5.549 21.336", "Si -1.929 5.548 23.693", "Si -7.702 6.658 24.476", "Si -7.703 6.657 26.831", "Si -5.782 1.102 27.622", "Si -5.784 1.103 29.980", "Si -3.845 2.211 30.742", "Si -5.810 5.551 33.135", "Si -3.881 -0.004 33.892", "Si -3.911 0.002 36.239", "Si -2.523 1.147 39.440", "Si -7.721 2.208 33.114", "Si -5.768 3.297 33.836", "Si -5.731 3.298 36.165", "Si -3.864 4.454 37.022", "Si -4.459 4.578 39.287", "Si -1.942 5.546 33.153", "Si -0.031 0.008 33.959", "Si -0.037 0.032 36.342", "Si -5.694 1.124 39.516", "Si -3.835 2.208 33.089", "Si -1.931 3.319 33.941", "Si -1.936 3.316 36.320", "Si -7.642 4.417 36.931", "Si -6.805 4.512 39.085", "Ni -0.255 4.529 40.892", "Co -4.123 6.417 40.616", "Ni -2.927 6.157 42.973", "Ni -6.646 4.474 42.985", "Si -1.281 4.505 42.940", "Si -6.367 6.198 41.361", "Si -1.895 6.037 40.901", "Si -4.421 4.526 42.021", "Ni -4.485 4.504 44.375", "Ni -0.672 6.211 44.419", "Si -2.925 6.170 45.231", "Si -6.092 6.165 44.568", "Si -0.970 4.509 45.961", "Ni -0.281 1.087 40.696", "Ni -4.125 2.613 40.559", "Ni -2.931 2.867 42.943", "Ni -6.736 1.194 43.036", "Si -1.321 1.175 42.792", "Si -6.446 2.784 41.263", "Si -1.810 2.918 40.881", "Si -4.506 1.179 42.295", "Ni -4.461 1.177 44.491", "Ni -0.661 2.809 44.418", "Si -2.918 2.849 45.217", "Si -6.085 2.844 44.601", "Si -0.987 1.176 45.990", "Si -5.794 1.129 37.121", "Si -2.027 1.095 37.127", "Ni -7.105 6.169 46.729", "Ni -3.225 4.506 46.782", "Si -5.490 4.510 46.555", "Ni -0.964 4.507 48.225", "Ni -4.855 6.167 48.156", "Ni -3.621 6.173 50.486", "Ni -7.415 4.508 50.539", "Si -1.996 4.506 50.358", "Si -7.101 6.172 48.989", "Si -2.577 6.170 48.377", "Si -5.178 4.507 49.730", "Ni -5.131 4.506 51.980", "Ni -1.325 6.173 51.924", "Ni -0.077 6.173 54.255", "Ni -3.883 4.506 54.311", "Si -6.162 4.506 54.104", "Si -3.571 6.173 52.748", "Si -6.744 6.173 52.130", "Si -1.636 4.506 53.486", "Ni -7.108 2.847 46.736", "Ni -3.231 1.178 46.803", "Si -5.509 1.172 46.589", "Ni -0.968 1.175 48.231", "Ni -4.857 2.848 48.155", "Ni -3.622 2.841 50.487", "Ni -7.415 1.172 50.533", "Si -1.998 1.173 50.368", "Si -7.100 2.843 48.995", "Si -2.580 2.846 48.379", "Si -5.173 1.173 49.726", "Ni -5.131 1.172 51.980", "Ni -1.325 2.839 51.924", "Ni -0.077 2.839 54.255", "Ni -3.883 1.172 54.311", "Si -6.162 1.172 54.104", "Si -3.571 2.839 52.748", "Si -6.744 2.839 52.130", "Si -1.636 1.172 53.486"]}, "run_times": ["r²SCAN relaxation in our DFT code, 24 runs (152 to 304 atoms): 208 to 1,245 s each on 16 vCPUs (AMD EPYC, Intel Xeon).", "search of the dopant's sites with the learned potential PET-MAD (152 atoms): 634 s on 16 vCPUs (AMD EPYC).", "r²SCAN single point in our DFT code, 20 runs (2 to 304 atoms): 3 to 723 s each on 16 vCPUs (AMD EPYC).", "run in our DFT code that needed a larger machine (153 atoms): 568 s on 32 vCPUs (AMD EPYC).", "r²SCAN single point in our DFT code (153 atoms): 557 s on 60 vCPUs (Intel Xeon).", "HSE06 single point in our DFT code, 8 runs (152 atoms): 279 to 494 s each on 32 vCPUs (AMD EPYC).", "r²SCAN band edges of a bulk crystal in our DFT code, 2 runs (2 atoms): 5 s each on 16 vCPUs (AMD EPYC).", "HSE06 band edges of a bulk crystal in our DFT code (2 atoms): 7 s on 16 vCPUs (AMD EPYC)."]}